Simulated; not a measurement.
{"series": "Responses to fields and strains: Fluorite oxides with 1 uncompensated anion vacancy, in a cell of 32 formula units, as a (001) film at -2% strain", "what_changes": "the host", "about": "These values are gathered from the members' own records, and the series may have further members that aren't given here. A pair of members is compared in the methods that have both. The methods disagree on it if two put it in opposite orders, each by more than any stated margin, and it's otherwise too close to tell if one is within that margin. Signs are counted likewise. A percentage is null where the mean size is within the margin. Agreement between methods doesn't show that they're right.", "quantities": [{"quantity": "the polar phase's static permittivity normal to the film", "methods_and_checks": ["DFT, for one domain at 0 K, from structures that the learned potential PET-MAD proposed. Each functional has its own relaxations. Against measurements, the static permittivity of stress-free cells in r²SCAN+rVV10 had errors of −31 to +145% (8 values) in HfO2 and its alloys and −11 to +27% (6 values) in ZrO2 and its alloys."], "members": [{"member": "Hf0.5Zr0.5O2", "r²SCAN+rVV10": 23.1, "r²SCAN": 23.6, "PBEsol": 23.8, "LDA": 22.6}, {"member": "HfO2", "r²SCAN+rVV10": 20.7, "r²SCAN": 21.1, "PBEsol": 21.4, "LDA": 20.4}, {"member": "ZrO2", "r²SCAN+rVV10": 26.0, "r²SCAN": 26.6, "PBEsol": 26.6, "LDA": 25.1}], "agreement": {"margin": 0.3, "all methods": {"on_each_member's_sign": {"agree": 3, "disagree": 0}, "on_each_pair's_order": {"agree": 3, "disagree": 0}}, "r²SCAN against r²SCAN+rVV10": {"on_each_member's_sign": {"agree": 3, "disagree": 0}, "on_each_pair's_order": {"agree": 3, "disagree": 0}, "mean_difference": 0.5, "mean_absolute_difference_as_percent_of_the_mean_size": 2.1, "mean_absolute_difference_in_changes_between_members_as_percent_of_their_mean_size": 3.8}, "PBEsol against r²SCAN+rVV10": {"on_each_member's_sign": {"agree": 3, "disagree": 0}, "on_each_pair's_order": {"agree": 3, "disagree": 0}, "mean_difference": 0.667, "mean_absolute_difference_as_percent_of_the_mean_size": 2.9, "mean_absolute_difference_in_changes_between_members_as_percent_of_their_mean_size": 1.9}, "LDA against r²SCAN+rVV10": {"on_each_member's_sign": {"agree": 3, "disagree": 0}, "on_each_pair's_order": {"agree": 3, "disagree": 0}, "mean_difference": -0.567, "mean_absolute_difference_as_percent_of_the_mean_size": 2.4, "mean_absolute_difference_in_changes_between_members_as_percent_of_their_mean_size": 11.3}}}, {"quantity": "the polar phase's e33, in C/m²", "methods_and_checks": ["DFT, for one domain at 0 K, from structures that the learned potential PET-MAD proposed. Each functional has its own relaxations. Signs are for an axis along the polarisation, as counted from the fluorite structure. This quantity wasn't checked against measurements in HfO2 or ZrO2."], "members": [{"member": "Hf0.5Zr0.5O2", "r²SCAN+rVV10": -1.1, "r²SCAN": -0.89, "PBEsol": -1.02, "LDA": -1.26}, {"member": "HfO2", "r²SCAN+rVV10": -0.96, "r²SCAN": -0.79, "PBEsol": -0.9, "LDA": -1.08}, {"member": "ZrO2", "r²SCAN+rVV10": -1.22, "r²SCAN": -0.98, "PBEsol": -1.12, "LDA": -1.43}], "agreement": {"margin": 0.015, "all methods": {"on_each_member's_sign": {"agree": 3, "disagree": 0}, "on_each_pair's_order": {"agree": 3, "disagree": 0}}, "r²SCAN against r²SCAN+rVV10": {"on_each_member's_sign": {"agree": 3, "disagree": 0}, "on_each_pair's_order": {"agree": 3, "disagree": 0}, "mean_difference": 0.207, "mean_absolute_difference_as_percent_of_the_mean_size": 18.9, "mean_absolute_difference_in_changes_between_members_as_percent_of_their_mean_size": 26.9}, "PBEsol against r²SCAN+rVV10": {"on_each_member's_sign": {"agree": 3, "disagree": 0}, "on_each_pair's_order": {"agree": 3, "disagree": 0}, "mean_difference": 0.08, "mean_absolute_difference_as_percent_of_the_mean_size": 7.3, "mean_absolute_difference_in_changes_between_members_as_percent_of_their_mean_size": 15.4}, "LDA against r²SCAN+rVV10": {"on_each_member's_sign": {"agree": 3, "disagree": 0}, "on_each_pair's_order": {"agree": 3, "disagree": 0}, "mean_difference": -0.163, "mean_absolute_difference_as_percent_of_the_mean_size": 14.9, "mean_absolute_difference_in_changes_between_members_as_percent_of_their_mean_size": 34.6}}}, {"quantity": "the polar phase's d33 with its plane clamped, in pm/V", "methods_and_checks": ["DFT, for one domain at 0 K, from structures that the learned potential PET-MAD proposed. Each functional has its own relaxations. Signs are for an axis along the polarisation, as counted from the fluorite structure. This quantity wasn't checked against measurements in HfO2 or ZrO2."], "members": [{"member": "Hf0.5Zr0.5O2", "r²SCAN+rVV10": -2.7, "r²SCAN": -2.18, "PBEsol": -2.6, "LDA": -3.11}, {"member": "HfO2", "r²SCAN+rVV10": -2.25, "r²SCAN": -1.84, "PBEsol": -2.19, "LDA": -2.54}, {"member": "ZrO2", "r²SCAN+rVV10": -3.13, "r²SCAN": -2.48, "PBEsol": -2.98, "LDA": -3.67}], "agreement": {"margin": 0.05, "all methods": {"on_each_member's_sign": {"agree": 3, "disagree": 0}, "on_each_pair's_order": {"agree": 3, "disagree": 0}}, "r²SCAN against r²SCAN+rVV10": {"on_each_member's_sign": {"agree": 3, "disagree": 0}, "on_each_pair's_order": {"agree": 3, "disagree": 0}, "mean_difference": 0.527, "mean_absolute_difference_as_percent_of_the_mean_size": 19.6, "mean_absolute_difference_in_changes_between_members_as_percent_of_their_mean_size": 27.3}, "PBEsol against r²SCAN+rVV10": {"on_each_member's_sign": {"agree": 3, "disagree": 0}, "on_each_pair's_order": {"agree": 3, "disagree": 0}, "mean_difference": 0.103, "mean_absolute_difference_as_percent_of_the_mean_size": 3.8, "mean_absolute_difference_in_changes_between_members_as_percent_of_their_mean_size": 10.2}, "LDA against r²SCAN+rVV10": {"on_each_member's_sign": {"agree": 3, "disagree": 0}, "on_each_pair's_order": {"agree": 3, "disagree": 0}, "mean_difference": -0.413, "mean_absolute_difference_as_percent_of_the_mean_size": 15.3, "mean_absolute_difference_in_changes_between_members_as_percent_of_their_mean_size": 28.4}}}, {"quantity": "the tetragonal phase's static permittivity normal to the film, with its fourfold axis along the film's normal", "methods_and_checks": ["DFT, for one domain at 0 K, from structures that the learned potential PET-MAD proposed. Each functional has its own relaxations. Against measurements, the static permittivity of stress-free cells in r²SCAN+rVV10 had errors of −31 to +145% (8 values) in HfO2 and its alloys and −11 to +27% (6 values) in ZrO2 and its alloys."], "members": [{"member": "Hf0.5Zr0.5O2", "r²SCAN+rVV10": 17.5, "r²SCAN": 17.5, "PBEsol": 18.7, "LDA": 19.0}, {"member": "HfO2", "r²SCAN+rVV10": 16.7, "r²SCAN": 16.6, "PBEsol": 17.8, "LDA": 17.9}], "agreement": {"margin": 0.2, "all methods": {"on_each_member's_sign": {"agree": 2, "disagree": 0}, "on_each_pair's_order": {"agree": 1, "disagree": 0}}, "r²SCAN against r²SCAN+rVV10": {"on_each_member's_sign": {"agree": 2, "disagree": 0}, "on_each_pair's_order": {"agree": 1, "disagree": 0}, "mean_difference": -0.05, "mean_absolute_difference_as_percent_of_the_mean_size": 0.3, "mean_absolute_difference_in_changes_between_members_as_percent_of_their_mean_size": 12.5}, "PBEsol against r²SCAN+rVV10": {"on_each_member's_sign": {"agree": 2, "disagree": 0}, "on_each_pair's_order": {"agree": 1, "disagree": 0}, "mean_difference": 1.15, "mean_absolute_difference_as_percent_of_the_mean_size": 6.7, "mean_absolute_difference_in_changes_between_members_as_percent_of_their_mean_size": 12.5}, "LDA against r²SCAN+rVV10": {"on_each_member's_sign": {"agree": 2, "disagree": 0}, "on_each_pair's_order": {"agree": 1, "disagree": 0}, "mean_difference": 1.35, "mean_absolute_difference_as_percent_of_the_mean_size": 7.9, "mean_absolute_difference_in_changes_between_members_as_percent_of_their_mean_size": 37.5}}}, {"quantity": "the monoclinic phase's static permittivity normal to the film, with its long axis (when stress-free) along the film's normal and its twofold axis in the film's plane", "methods_and_checks": ["DFT, for one domain at 0 K, from structures that the learned potential PET-MAD proposed. Each functional has its own relaxations. Against measurements, the static permittivity of stress-free cells in r²SCAN+rVV10 had errors of −31 to +145% (8 values) in HfO2 and its alloys and −11 to +27% (6 values) in ZrO2 and its alloys."], "members": [{"member": "Hf0.5Zr0.5O2", "r²SCAN+rVV10": 15.1, "r²SCAN": 15.3, "PBEsol": 15.6, "LDA": 14.9}, {"member": "HfO2", "r²SCAN+rVV10": 14.3, "r²SCAN": 14.5, "PBEsol": 14.9, "LDA": 14.2}, {"member": "ZrO2", "r²SCAN+rVV10": 16.0, "r²SCAN": 16.1, "PBEsol": 16.4, "LDA": 15.7}], "agreement": {"margin": 0.2, "all methods": {"on_each_member's_sign": {"agree": 3, "disagree": 0}, "on_each_pair's_order": {"agree": 3, "disagree": 0}}, "r²SCAN against r²SCAN+rVV10": {"on_each_member's_sign": {"agree": 3, "disagree": 0}, "on_each_pair's_order": {"agree": 3, "disagree": 0}, "mean_difference": 0.167, "mean_absolute_difference_as_percent_of_the_mean_size": 1.1, "mean_absolute_difference_in_changes_between_members_as_percent_of_their_mean_size": 5.9}, "PBEsol against r²SCAN+rVV10": {"on_each_member's_sign": {"agree": 3, "disagree": 0}, "on_each_pair's_order": {"agree": 3, "disagree": 0}, "mean_difference": 0.5, "mean_absolute_difference_as_percent_of_the_mean_size": 3.3, "mean_absolute_difference_in_changes_between_members_as_percent_of_their_mean_size": 11.8}, "LDA against r²SCAN+rVV10": {"on_each_member's_sign": {"agree": 3, "disagree": 0}, "on_each_pair's_order": {"agree": 3, "disagree": 0}, "mean_difference": -0.2, "mean_absolute_difference_as_percent_of_the_mean_size": 1.3, "mean_absolute_difference_in_changes_between_members_as_percent_of_their_mean_size": 11.8}}}]}